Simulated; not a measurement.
{"formula": "Ca2ScMoO6", "space_group": "P2_1/c", "property": "surface energy and band edges", "of": {"face": "(0 1 0)", "termination": "O, with O at 0.61 Å beneath it as cut"}, "method": {"name": "r²SCAN+U (U = 2.7 eV on Mo) on a slab", "program": "dft"}, "notes": ["The cut isn't flat, but goes round some atoms.", "The cut breaks 18.7 Ca–O (2.36 to 2.73 Å) and 9.3 Sc–O (2.07 to 2.14 Å) bonds per nm², for the two new faces together.", "In the slab, the orbitals that have a U started from the crystal's own filling. The free atoms were slightly shaken. The outer ions' other fillings weren't searched, and one may lie lower.", "The slab is bare and stoichiometric. A learned potential (PET-OMat) chose its cut and starting positions, from which r²SCAN+U relaxed it.", "The remaining notes are on the crystal's structure and ground state.", "The gap in r²SCAN+U may be too narrow, but a U on Mo or W can also open a gap in a crystal that is really a metal.", "r²SCAN+U can choose the wrong magnetic order, or give one to a crystal that really has none.", "A U can give moments to a compound with one d electron that really has none, as it does the metal SrVO₃, and VO₂, whose ions really pair."], "caution": "Some of these results are doubtful; see the notes after them.", "structure": {"cell": {"a": 5.444, "b": 5.632, "c": 9.607, "beta": 125.09}, "sites": [["Ca", "4e", 0.2431, 0.0535, 0.7518], ["Sc", "2a", 0, 0, 0], ["Mo", "2d", 0.5, 0, 0.5], ["O", "4e", 0.1685, 0.1877, 0.455], ["O", "4e", 0.2554, 0.7047, 0.4485], ["O", "4e", 0.3497, 0.0333, 0.2554]], "relaxed_in": "r²SCAN+U (U = 2.7 eV on Mo)", "starting_structure": "a calculated one from the Alexandria database", "slab": {"atoms": 40, "thickness_A": 11.3, "surface_cell": {"a": 5.44, "b": 7.86, "gamma": 89.4}}}, "values": {"surface_energy_J_per_m2": null, "ionisation_energy_eV": null, "electron_affinity_eV": null}, "ground_state": {"method": "r²SCAN+U", "program": "dft", "energy_above_hull_meV_per_atom": 0, "magnetic_order": "ferromagnetic", "kind_of_order_is_decided_in_this_method": false}, "notes_on_the_results": {"notes": ["The slab, or the cell that it's set against, may not have kept the crystal's state of spins and orbitals. So its figures are unreliable, and none is given as a value.", "The remaining notes are on the crystal's structure and ground state.", "The magnetic order is undecided, since the lowest states are too close to rank with confidence.", "The gap depends on the order: in r²SCAN+U and on the same k-points, another state, with opposed spins and no net moment, has a gap that is 0.37 eV wider."], "on_the_method": {"known_error": "None applies, since it gives no value."}}, "run_times": {"this_property": ["The learned potential PET-OMat, first guess at the structure, which DFT may not use (20 atoms): 10 s on 4 vCPUs (Intel Xeon).", "The learned potential PET-OMat, screening and relaxations of candidate slabs, 4 runs (at most 96 atoms): from 2.1 min (1 face) to 6.3 min (14 faces) on 16 vCPUs, summing to 13 min.", "r²SCAN+U relaxation in a fixed cell, 10 runs (spin-polarised): from 2.1 min (20 atoms, 140 k-points, 6 steps) to 8.2 min (60 atoms, 20 k-points, cell with vacuum, 9 steps) on 16 vCPUs (Intel Xeon), summing to 50 min.", "r²SCAN+U single point, 14 runs (spin-polarised): from 25 s (20 atoms, 150 k-points) to 6.6 min (60 atoms, 30 k-points, cell with vacuum) on 16 vCPUs (Intel Xeon), summing to 30 min.", "r²SCAN+U single point with band energies, 4 runs (spin-polarised): from 20 s (20 atoms, 72 k-points, bands at 1 k-point) to 7.0 min (60 atoms, 30 k-points, bands at 38 k-points, cell with vacuum) on 16 vCPUs, summing to 14 min.", "r²SCAN+U single point with band energies (20 atoms, 36 k-points, bands at 1 k-point, spin-polarised): 48 s on 4 vCPUs (Intel Xeon).", "HSE06 single point with band energies, 2 runs (20 atoms, 36 k-points, bands at 2 k-points, spin-polarised): 64 to 96 s each on 16 vCPUs.", "PBEsol+U single point, 2 runs (20 atoms, 12 k-points, spin-polarised): 11 s each on 4 vCPUs (AMD EPYC).", "PBEsol+U search for the lowest filling of the orbitals (20 atoms, 12 k-points, spin-polarised, light settings): 2.4 min on 4 vCPUs (AMD EPYC).", "HSE06 single point, 3 runs (40 atoms, 9 k-points, spin-polarised, cell with vacuum): 36 to 75 min each on 16 vCPUs (Intel Xeon), summing to 2.7 h.", "Together these used 72 vCPU-hours.", "These runs were for 4 cuts of its faces together."]}}